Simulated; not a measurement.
{"formula": "AgCo(SO4)2", "space_group": "P-1", "property": "band gap and magnetic moments under pressure", "method": {"name": "r²SCAN+U (U = 2.3 eV on Co), from cells of slightly less and more volume with the shape and atoms relaxed, at 0 K", "program": "dft", "known_error": "In our tests of r²SCAN on nine mostly stiff crystals without moments, the gap's dE/d ln V was on average 1.0 eV from the measured one and its dE/dP 7 meV per GPa, though a soft crystal's error per GPa can be many times that, and those tests say nothing of a magnet's slopes."}, "notes": ["The remaining notes are on the crystal's structure and ground state.", "The crystal's structure is within 0.1 Å of space group R-3.", "In our tests on oxides, the gap in r²SCAN with a U missed measured ones by 0.5 eV on average, and was about as often too wide as too narrow.", "r²SCAN+U can choose the wrong magnetic order, or give one to a crystal that really has none.", "With a U, an order of the d orbitals can distort a crystal far more than it really does."], "caution": "The crystal's structure or ground state is in some doubt; see the notes after the results.", "structure": {"cell": {"a": 4.674, "b": 4.717, "c": 7.769, "alpha": 90.38, "beta": 107.23, "gamma": 119.66}, "sites": [["Ag", "1a", 0, 0, 0], ["Co", "1g", 0, 0.5, 0.5], ["S", "2i", 0.4884, 0.2404, 0.7324], ["O", "2i", 0.1567, 0.2408, 0.6627], ["O", "2i", 0.2464, 0.4955, 0.3357], ["O", "2i", 0.3793, 0.6929, 0.068], ["O", "2i", 0.4261, 0.9133, 0.663]], "relaxed_in": "r²SCAN+U (U = 2.3 eV on Co)", "starting_structure": "a calculated one from the Alexandria database"}, "values": {"gap_slope_with_pressure_meV_per_GPa": -34.8, "gap_slope_with_log_volume_eV": 1.32, "least_direct_gap_slope_with_log_volume_eV": 1.46, "log_moment_slope_with_log_volume": 0.01, "hydrostatic_bulk_modulus_GPa": 37.9}, "ground_state": {"method": "r²SCAN+U", "program": "dft", "energy_above_hull_meV_per_atom": 46, "band_gap_eV": 0.84, "magnetic_order": "antiferromagnetic", "kind_of_order_is_decided_in_this_method": false}, "notes_on_the_results": {"notes": ["With 2% less and more volume (steps of 0.02 in ln V), and the shape and atoms relaxed, in the same magnetic order, the pressure changes by +0.82 and −0.69 GPa, which is a bulk modulus of 37.9 GPa. Each 1% of volume changes a by 0.08%, b by 0.11% and c by 0.71%, and the angles too.", "The r²SCAN+U gap changes by −23 meV when squeezed and by +30 meV when stretched, so dE/d ln V is 1.32 eV and dE/dP is −34.8 meV per GPa.", "The least direct gap changes by −26 meV when squeezed and by +33 meV when stretched, so its dE/d ln V is 1.46 eV and its dE/dP is −38.7 meV per GPa.", "The integral of the spin density's size, which is 0.32 μB per atom, changes by −0.03% when squeezed and by +0.02% when stretched, so d ln m/d ln V is 0.01.", "The remaining notes are on the crystal's structure and ground state.", "The crystal's relaxation began in space group R-3 with 12 atoms in the primitive cell, and didn't keep that symmetry.", "Another structure of this formula, one built by analogy with a form of AgRhS₂O₈, in space group C2/m, lies 43 meV per atom below the crystal."]}, "run_times": {"this_property": ["r²SCAN+U relaxation in a fixed cell, 9 runs (24 atoms, 128 k-points, spin-polarised): from 58 s (2 steps) to 3.5 min (7 steps) on 16 vCPUs (AMD EPYC), summing to 23 min.", "r²SCAN+U single point with band energies, 3 runs (24 atoms, 128 k-points, bands at 83 k-points, spin-polarised): 48 to 79 s each on 16 vCPUs (AMD EPYC), summing to 2.9 min.", "Together these used 7.0 vCPU-hours."]}}